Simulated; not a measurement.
{"step": "Hf(HN(CH3)2)(N(CH3)2)3N* → Hf(N(CH3)2)3N* + HN(CH3)2*", "face": "HfN(100)", "about": "Part of a network of reactions for the thermal atomic layer deposition of HfN on itself. The slab was cut from the crystal at rev-vdW-DF2's lattice (a = 4.529 Å), and is 6.9 Å thick, with its lowest 50% of atoms held and Hf and N outermost. In rev-vdW-DF2 it had the lowest surface energy of 6 endings with the film's own formula, of 6 low-index faces that aren't polar, each in its smallest cell. In rev-vdW-DF2's tests of this slab with Cl, CO and an adatom, a finer k-mesh than the energies' moved an energy of adsorption by up to 0.02 eV (1.1%), a wider cell (where the site was the same) by 0.01 eV (0.6%), and more held layers by 0.07 eV (3.0%), where the percentages are of those energies' mean size. Its low work function can bring the program's warning of density in the vacuum, but 7.5 Å more vacuum moved the energies of NH₃, NH₂ and Br by at most 0.001 eV (0.1% of their binding). Vibrations are taken on a rigid slab, so by the reduced mass the stretch of a bond to one of its N, other than H's, can be a quarter or more too low.", "method": "Plane-wave PAW DFT in our DFT code. rev-vdW-DF2 made the structures and vibrations, from starts that learned potentials proposed, and r²SCAN+rVV10, optB88-vdW and RPBE are single points on those structures. optB88-vdW is close kin to rev-vdW-DF2, so their agreement shows little, and RPBE has no dispersion, so it binds large fragments too weakly. A star marks what is adsorbed. Each fragment is alone in its cell on a clean face, where a film that grows is crowded and rough. Energies are electronic, with no zero-point energy unless they say so. The slab is Hf60N60, with its lowest 60 atoms held, in a cell of 1.54 nm² by 27.5 Å, with a dipole correction. Its k-mesh is 2×2 shifted for structures and 3×3 shifted for energies, which are extrapolated from a Gaussian smearing of 0.2 eV. Each energy had a search for lower electronic states. rev-vdW-DF2's also tested for a magnet, and the other methods have spin only where it found one. Wavenumbers are with the slab held still, so by the reduced mass the stretch of a bond to one of its atoms is too low, by up to about half where that atom is much the lighter. Reactants and products are each at their lowest found, and apart, from runs that aren't among those timed here. Atoms count as bonded within 1.22 times the sum of their covalent radii plus 0.1 Å, and hollows of different stacking aren't told apart.", "search": "The learned potential PET-MAD began 18 scans and 40 guesses with the bonds half made, and refined the lowest, which it also tried at 24 other places. Another learned potential climbed from 32 copies of the lowest tops. DFT tried 2 of the lowest paths, and a lower one may exist. Moves between sites and conformers are taken to be faster than the step. One calculator jumped between all these structures, which is the likely cause of any warning on its trajectory's energy.", "known_errors": ["Against 15 barriers of small molecules on Ru, Rh, Ir and NiAl, derived from measurements (three are those of functionals that match molecular beams, one of them RPBE), the mean absolute error was 0.41 eV (46% of the mean size) in rev-vdW-DF2, 0.50 (55%) in r²SCAN+rVV10, 0.35 (39%) in optB88-vdW and 0.16 (18%) in RPBE. On average rev-vdW-DF2 put the 7 from the gas 0.56 eV (77%) too low, the 5 splittings on the surface 0.29 eV (31%) too low and the 3 recombinations 0.28 eV (22%) too high. In rev-vdW-DF2, 29 differences between them of over 0.2 eV (0.87 on average) were 58% off, and 86% had the right sign. So rev-vdW-DF2 missed our pass mark (0.2 eV and 25%, with differences under 50% off and 85% right in sign). RPBE met it. Trends between faces are barely tested. No measured case had a halogen, a precursor or a large ligand, or was on Mo or a silicide.", "In all 26 whole reactions that were checked against tabulated enthalpies (of metal halides, carbonyls and RuO₄), all four methods put the way from the gaseous precursor to the film too far uphill, by a mean 1.6 to 1.9 eV a molecule (47% to 57% of the mean size). Their spread doesn't show this error, and how it's shared among the steps is unknown.", "A random 162 steps were searched again on PET-MAD alone, about three times as hard and from another seed. In rev-vdW-DF2 its top was over 0.1 eV lower (about 14% of a typical barrier) in 24, and that much higher in 11. Only 10 of the lower ones were converged saddles that lead to the products, and those were at most 0.5 eV lower.", "As a test of the program alone, VASP made r²SCAN+rVV10 single points on the same structures for 1099 steps of smaller fragments without spin. Its barriers differed from our DFT code's by a mean 0.004 eV (0.6% of their mean size), and by at most 0.03."], "outcome": "On the lowest proposed path DFT couldn't converge this step's saddle, so the barrier is only an estimate, which may be too high or too low. The top is no stationary point: DFT relaxed it with its reacting coordinates held where PET-MAD's path was highest, and with springs on any other bond within the adsorbate that was about to part. Its distances from the slab were held too, as a first relaxation slid away from that point or was otherwise unsound. ", "reaction_energy_eV": {"rev-vdW-DF2": -0.34, "r²SCAN+rVV10": -0.29, "optB88-vdW": -0.34, "RPBE": -0.88, "range": "0.59 eV, 128% of their mean size (0.05 eV without RPBE)", "signs": "agree"}, "in_rev-vdW-DF2": {"apart": {"Hf(HN(CH3)2)(N(CH3)2)3N*": "Hf to 4 Hf and 1 N; N to 1 Hf (×4)", "Hf(N(CH3)2)3N*": "Hf to 4 Hf and 1 N; N to 1 Hf (×3)", "HN(CH3)2*": "N to 1 Hf"}, "at_the_top": {"bonds_to_the_slab_Å": {"Hf1–Hf(s)": [3.34, 3.44, 3.71], "N25–Hf(s)": [2.31], "N34–Hf(s)": [2.33], "N39–Hf(s)": [1.96]}, "own_bonds_Å": {"C2–N6": 1.46, "N6–C8": 1.45, "Hf1–N16": 2.06, "C12–N16": 1.46, "N16–C17": 1.45, "Hf1–N25": 2.34, "C21–N25": 1.47, "N25–C26": 1.47, "Hf1–N34": 2.19, "C30–N34": 1.47, "N34–C35": 1.47, "Hf1–N39": 1.93}, "bader_charge_e": -1.32, "bader_charges_e": {"Hf1": 2.22, "C2": 0.34, "N6": -1.01, "C8": 0.33, "C12": 0.33, "N16": -1.16, "C17": 0.35, "C21": 0.29, "N25": -1.21, "C26": 0.3, "C30": 0.29, "N34": -1.2, "C35": 0.28, "N39": -1.5}, "work_function_eV": {"clean": 2.87, "with_it": 2.78}, "d_band_centre_of_the_bonded_atoms_when_clean_eV": 1.44, "largest_move_of_a_slab_atom_Å": 0.45, "wavenumbers_cm-1": "54i 35 46 47 56 63 67 76 79 86 93 105 121 133 151 160 175 198 204 209 218 222 229 234 238 251 255 262 273 286 295 301 318 333 395 402 450 461 491 516 557 785 831 880 898 944 950 1011 1014 1020 1044 1057 1062 1064 1067 1078 1090 1110 1116 1118 1129 1134 1147 1179 1201 1221 1231 1356 1379 1380 1383 1384 1386 1406 1409 1410 1412 1415 1417 1421 1427 1430 1433 1436 1439 1442 1447 1450 1455 1456 1463 1469 2675 2738 2818 2823 2824 2840 2846 2866 2868 2876 2877 2896 2903 2910 2918 2936 2948 2961 2982 2987 3013 3022 3028 3058 3258"}}, "notes": ["Whatever has over nine atoms other than H is in a wider cell than the rest. Each energy is taken against its own cell's clean slab."], "run_times": ["a search for a fragment's poses with the learned potential PET-MAD (159 atoms): 2,711 s on 16 vCPUs (Intel Xeon).", "a search for a step's saddles with the learned potential PET-MAD (159 atoms): 4,212 s on 16 vCPUs (AMD EPYC).", "rev-vdW-DF2 search for a saddle and its ends in our DFT code, with the learned potential PET-MAD choosing the steps, 2 runs (159 atoms): 9,793 to 11,498 s each on 16 vCPUs (AMD EPYC, Intel Xeon).", "rev-vdW-DF2 relaxation of a slab in our DFT code (120 atoms): 125 s on 16 vCPUs (AMD EPYC).", "a run of our DFT code that needed more memory, 2 runs (120 to 159 atoms): 324 to 345 s each on 16 vCPUs (AMD EPYC).", "rev-vdW-DF2 single point on a slab in our DFT code, with a search for lower electronic states, 2 runs (120 to 159 atoms): 539 to 1,102 s each on 32 vCPUs (AMD EPYC, Intel Xeon).", "r²SCAN+rVV10 single point on a slab in our DFT code, with a search for lower electronic states, 2 runs (120 to 159 atoms): 704 to 994 s each on 16 vCPUs (AMD EPYC, Intel Xeon).", "optB88-vdW single point on a slab in our DFT code, with a search for lower electronic states, 2 runs (120 to 159 atoms): 233 to 323 s each on 16 vCPUs (AMD EPYC, Intel Xeon).", "RPBE single point on a slab in our DFT code, with a search for lower electronic states, 2 runs (120 to 159 atoms): 214 to 226 s each on 16 vCPUs (AMD EPYC, Intel Xeon).", "rev-vdW-DF2 single point on a slab in our DFT code, with a search for lower electronic states (120 atoms): 122 s on 16 vCPUs (AMD EPYC).", "searches for saddles and their ends with a learned potential, and not DFT (159 atoms): 42 s on one shared H100.", "rev-vdW-DF2 relaxation of a held top in our DFT code, with the learned potential PET-MAD choosing the steps (159 atoms): 182 s on 16 vCPUs (AMD EPYC).", "rev-vdW-DF2 force constants of an adsorbate by finite differences in our DFT code, 7 runs (159 atoms): 1,716 to 5,489 s each on 16 vCPUs (AMD EPYC, Intel Xeon)."]}